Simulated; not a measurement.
{"formula": "Co4InO8", "space_group": "C2/m", "property": "refractive index and optical absorption", "method": {"name": "r²SCAN+U by independent particles, moved to HSE06's gap, without excitons, local fields, phonons or spin–orbit coupling", "program": "dft", "known_error": "We have no test on magnets, and in our tests on 54 other crystals with direct gaps over 1.2 eV, it missed the refractive index measured below the gap by 3% on average."}, "notes": ["In a magnet one shift for all transitions is crude, and those within an ion's own shell, which colour many such crystals, are missing.", "Spin–orbit coupling, which is left out, may change the gap and this spectrum.", "The onsets share the error of HSE06's gap. In our tests on 44 magnetic insulators of 3d metals, HSE06 missed the measured gap, mostly an edge of absorption, by 0.7 eV on average, and was usually too wide.", "The remaining notes are on the crystal's structure and ground state.", "In our tests on oxides, the gap in r²SCAN with a U missed measured ones by 0.5 eV on average, and was about as often too wide as too narrow.", "r²SCAN+U can choose the wrong magnetic order, or give one to a crystal that really has none.", "With a U, an order of the d orbitals can distort a crystal far more than it really does."], "values": {"refractive_index_at_long_wavelengths": 2.44, "electronic_permittivity": 5.95, "refractive_index_at_589_nm": 2.72, "refractive_index_at_589_nm_by_polarisation": {"at 20° from c": 2.39, "along b": 2.65, "at 12° from a": 3.08}, "birefringence_at_long_wavelengths": 0.382, "birefringence_at_589_nm": 0.692, "abbe_number": null, "onset_of_direct_absorption_at_1_per_μm_eV": 2.28, "onset_above_band_gap_eV": 0.1, "onset_of_direct_absorption_at_10_per_μm_eV": 2.43, "direct_absorption_at_589_nm_per_μm": 0, "efficiency_of_an_ideal_solar_cell_0.5_μm_thick_by_direct_absorption_percent": 16.3}, "structure": {"cell": {"a": 9.66, "b": 5.634, "c": 6.086, "beta": 122.88}, "sites": [["Co", "2a", 0, 0, 0], ["Co", "2b", 0, 0.5, 0], ["Co", "4e", 0.25, 0.25, 0], ["In", "2c", 0, 0, 0.5], ["O", "4i", 0.2258, 0, 0.1833], ["O", "4i", 0.2608, 0, 0.8015], ["O", "8j", 0.0164, 0.2423, 0.8014]], "relaxed_in": "r²SCAN+U (U = 2.3 eV on Co)", "starting_structure": "a calculated one from the Alexandria database"}, "ground_state": {"method": "r²SCAN+U", "program": "dft", "energy_above_hull_meV_per_atom": 115, "magnetic_order": "antiferromagnetic"}, "notes_on_the_results": {"notes": ["Every transition is moved up by 1.11 eV, which makes the least direct gap 2.23 eV, as in HSE06. The band gap in HSE06 is 2.18 eV, and without phonons nothing is absorbed between the two.", "The transition across r²SCAN+U's least direct gap is weak: its Kane energy 2|p|²/m is 0.05 eV, as a mean over polarisations. No transition at that point up to 3.0 eV higher has a mean Kane energy of 1 eV.", "Some polarisation reaches 1 per μm at 2.25 eV, and at 2.51 eV all of them do, a spread of 0.27 eV. The first polarisation lies at 21° from a and the last at 12° from c, 89° apart.", "Up to 9 eV, the mean ε₂, smoothed by 0.1 eV, has peaks of 2.2 at 2.5 eV and 7.8 at 5.9 eV.", "The mean index doesn't rise from 656 nm to 486, where it is 2.63 and 2.50, so it has no Abbe number.", "Sunlight (AM1.5G) offers 11.0 mA/cm² above the band gap of 2.18 eV, of which a film 500 nm thick on a mirror, with no reflection at its front, absorbs 9.4. With only the radiative loss of a perfect absorber with that gap, a film's efficiency would be 16.3%.", "The remaining notes are on the crystal's structure and ground state.", "The crystal's relaxation began in space group R-3m with 13 atoms in the primitive cell, and didn't keep that symmetry."]}, "run_times": {"this_property": ["HSE06 single point with band energies (26 atoms, 32 k-points, bands at 4 k-points, spin-polarised): 6.0 min on 16 vCPUs (AMD EPYC).", "r²SCAN+U single point with independent-particle optics (26 atoms, 147 k-points, 235 bands, k·p interpolation between the k-points, spin-polarised): 3.1 min on 16 vCPUs (AMD EPYC).", "r²SCAN+U single point with independent-particle optics (26 atoms, 147 k-points, 1 k-point for the optics, 72 empty bands, spin-polarised): 5.2 min on 16 vCPUs (AMD EPYC).", "Together these used 3.8 vCPU-hours."]}}